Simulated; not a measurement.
{"formula": "Nb4Mo11B20", "space_group": "Immm", "property": "electric field gradients and quadrupole couplings", "method": {"name": "r²SCAN", "program": "dft", "known_error": "In our tests on 74 crystals, 83 quadrupole couplings of various elements lay typically 10% from the measured ones, and within 25% four times in five, though small ones can be far off."}, "notes": ["The gradients are for atoms at rest. Vzz is the tensor's principal value of largest size. A coupling is the size of eQVzz/h, for the isotope's tabulated quadrupole moment Q (Stone, IAEA, INDC(NDS)-0833, 2021). A site's number counts its element's sites in the structure's order."], "caution": "Some of these results are doubtful; see the notes after them.", "values": {"sites": {"Nb1": {"Vzz_1e21_V_per_m2": 2.74, "asymmetry": 0.21, "isotope": "93Nb", "quadrupole_coupling_size_MHz": 21.2, "highest_NQR_line_MHz": 3.52}, "Nb2": {"Vzz_1e21_V_per_m2": 2.77, "asymmetry": 0.17, "isotope": "93Nb", "quadrupole_coupling_size_MHz": 21.5, "highest_NQR_line_MHz": 3.57}, "Mo1": {"Vzz_1e21_V_per_m2": 4.01, "asymmetry": 0.6, "isotope": "95Mo", "quadrupole_coupling_size_MHz": 2.13, "highest_NQR_line_MHz": 0.603}, "Mo2": {"Vzz_1e21_V_per_m2": 3.25, "asymmetry": 0.09, "isotope": "95Mo", "quadrupole_coupling_size_MHz": 1.73, "highest_NQR_line_MHz": 0.517}, "Mo3": {"Vzz_1e21_V_per_m2": 3.35, "asymmetry": 0.12, "isotope": "95Mo", "quadrupole_coupling_size_MHz": 1.78, "highest_NQR_line_MHz": 0.534}, "Mo4": {"Vzz_1e21_V_per_m2": 3.34, "asymmetry": 0.14, "isotope": "95Mo", "quadrupole_coupling_size_MHz": 1.78, "highest_NQR_line_MHz": 0.531}, "Mo5": {"Vzz_1e21_V_per_m2": 3.32, "asymmetry": 0.16, "isotope": "95Mo", "quadrupole_coupling_size_MHz": 1.76, "highest_NQR_line_MHz": 0.527}, "Mo6": {"Vzz_1e21_V_per_m2": 3.62, "asymmetry": 0.05, "isotope": "95Mo", "quadrupole_coupling_size_MHz": 1.92, "highest_NQR_line_MHz": 0.577}, "B1": {"Vzz_1e21_V_per_m2": -0.2, "asymmetry": 0.26, "Vzz_axis": "along b", "isotope": "11B", "quadrupole_coupling_size_MHz": 0.196, "highest_NQR_line_MHz": 0.099}, "B2": {"Vzz_1e21_V_per_m2": -0.18, "asymmetry": 0.51, "Vzz_axis": "along b", "isotope": "11B", "quadrupole_coupling_size_MHz": 0.176, "highest_NQR_line_MHz": 0.092}, "B3": {"Vzz_1e21_V_per_m2": -0.17, "asymmetry": 0.52, "Vzz_axis": "along b", "isotope": "11B", "quadrupole_coupling_size_MHz": 0.166, "highest_NQR_line_MHz": 0.087}, "B4": {"Vzz_1e21_V_per_m2": -0.17, "asymmetry": 0.49, "Vzz_axis": "along b", "isotope": "11B", "quadrupole_coupling_size_MHz": 0.167, "highest_NQR_line_MHz": 0.087}, "B5": {"Vzz_1e21_V_per_m2": 0.26, "asymmetry": 0.45, "Vzz_axis": "along a", "isotope": "11B", "quadrupole_coupling_size_MHz": 0.252, "highest_NQR_line_MHz": 0.13}, "B6": {"Vzz_1e21_V_per_m2": -0.15, "asymmetry": 0.95, "Vzz_axis": "along b", "isotope": "11B", "quadrupole_coupling_size_MHz": 0.15, "highest_NQR_line_MHz": 0.086}, "B7": {"Vzz_1e21_V_per_m2": -0.13, "asymmetry": 0.96, "Vzz_axis": "along b", "isotope": "11B", "quadrupole_coupling_size_MHz": 0.126, "highest_NQR_line_MHz": 0.072}, "B8": {"Vzz_1e21_V_per_m2": -0.13, "asymmetry": 0.89, "Vzz_axis": "along b", "isotope": "11B", "quadrupole_coupling_size_MHz": 0.13, "highest_NQR_line_MHz": 0.073}, "B9": {"Vzz_1e21_V_per_m2": -0.13, "asymmetry": 0.92, "Vzz_axis": "along b", "isotope": "11B", "quadrupole_coupling_size_MHz": 0.132, "highest_NQR_line_MHz": 0.075}, "B10": {"Vzz_1e21_V_per_m2": 0.26, "asymmetry": 0.14, "Vzz_axis": "along c", "isotope": "11B", "quadrupole_coupling_size_MHz": 0.258, "highest_NQR_line_MHz": 0.129}}}, "structure": {"cell": {"a": 3.089, "b": 3.188, "c": 69.53}, "sites": [["Nb", "4i", 0, 0, 0.1999], ["Nb", "4i", 0, 0, 0.4003], ["Mo", "2a", 0, 0, 0], ["Mo", "4j", 0.5, 0, 0.0365], ["Mo", "4j", 0.5, 0, 0.1627], ["Mo", "4j", 0.5, 0, 0.2371], ["Mo", "4j", 0.5, 0, 0.3631], ["Mo", "4j", 0.5, 0, 0.4375], ["B", "4i", 0, 0, 0.0864], ["B", "4i", 0, 0, 0.1129], ["B", "4i", 0, 0, 0.2869], ["B", "4i", 0, 0, 0.3134], ["B", "4i", 0, 0, 0.4871], ["B", "4j", 0.5, 0, 0.0726], ["B", "4j", 0.5, 0, 0.1266], ["B", "4j", 0.5, 0, 0.2731], ["B", "4j", 0.5, 0, 0.3271], ["B", "4j", 0.5, 0, 0.4732]], "relaxed_in": "r²SCAN", "starting_structure": "a calculated one from the Materials Project"}, "ground_state": {"method": "r²SCAN", "program": "dft", "energy_above_hull_meV_per_atom": 22, "magnetic_order": "none"}, "notes_on_the_results": {"notes": ["At B7, a coarser mesh of k-points changes the gradient by 5%.", "By Löwdin's projections, B1's p orbital along the axis of Vzz holds 0.91 electrons, and the two across it 0.84 each on average; B10's p orbital along the axis of Vzz holds 0.86 electrons, and the two across it 0.86 each on average; B5's p orbital along the axis of Vzz holds 0.82 electrons, and the two across it 0.88 each on average. These counts move charge from anions to cations, so they compare only between sites with like neighbours, and to about 0.03 electron. In our tests an imbalance of under 0.2 electron followed the gradient poorly.", "At Nb1, Nb2, Mo1, Mo2, Mo3, Mo4, Mo5 and Mo6, a coarser mesh of k-points may change the gradient by up to a quarter, or by 0.04 × 10²¹ V/m² where it is small.", "Where the asymmetry is near 1, Vzz's sign and axis say little."]}, "run_times": {"this_property": ["r²SCAN single point with electric field gradients, 2 runs (35 atoms): 26 s (169 k-points) and 27 s (289 k-points) on 16 vCPUs.", "r²SCAN single point (35 atoms, 289 k-points): 42 s on 16 vCPUs (AMD EPYC).", "Together these used 25 vCPU-minutes."]}}